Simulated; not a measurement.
{"material": "amorphous Ga₃₁In₂₉Sn₂₁Zn₁₉ oxide", "family": "amorphous oxide semiconductors", "design": {"base": "In", "second": "Ga", "second_percent": 31, "third": "Zn", "third_percent": 19, "fourth": "Sn", "fourth_percent": 21}, "nominal_atomic_percent": {"Ga": 12.35, "In": 11.55, "O": 60.16, "Sn": 8.37, "Zn": 7.57}, "method": "One cell of this glass, which learned potentials quenched from the melt and DFT then relaxed. One cell's values scatter about the glass's. Springs kept the hot anions from pairing. So fast a quench leaves more disorder than a real glass has, and the composition may really crystallise or unmix. VASP then calculated the cells in r²SCAN+rVV10 at one k-point, without spin. A cell counts as relaxed if no force is over 0.15 eV/Å. A learned potential proposes how the ions follow a strain or a field, and directions in which it slides are pinned. That can leave one cell's modulus a fifth too high. The moduli are Voigt's averages, an upper bound. Neighbours are counted within 1.32 times the cation's usual distance to its three nearest anions, and their means are over the cations. The mean bond length averages each kind of bond's median. The formation energy is from the elements' crystals and molecules, whose runs had their own cutoff and k-meshes, with no correction. The electrons' responses are plain r²SCAN's. The spectrum is of independent electrons on a finer mesh, with the empty bands raised by HSE06's shift. Tauc's line is fitted where α is 30,000 to 200,000 per cm, and no gap is given where it ends well below the cells' lowest transitions. The index is at 633 nm, from ε∞ in a finite field, with that spectrum's dispersion.", "check_against_measurements": {"summary": "Against measurements on dense films and bulk glasses of oxides and oxynitrides, this method's mean error, and its root-mean-square error in a change, were: density 1% low and 5% (45 cases); Young's modulus 18% low and 21% (29 cases); index 1% high and 3% (34 cases); dielectric constant κ 3% low and 37% (76 cases); Tauc gap 13% low and 23% (31 cases, and 1 with no value). Over amorphous materials of all sorts, they were 1% high and 2% for 50 bond lengths, and 1% high and 13% for 53 coordination numbers. No formation energy or thermal conductivity was compared.", "properties": {"density": {"bar": "met", "least_change_taken_as_resolved": "12%"}, "Young's modulus": {"bar": "missed, with an error in a change of 21% (23% among films), against a bar of 11% and 64% for predicting no change", "least_change_taken_as_resolved": "26%"}, "refractive index": {"bar": "missed, with an error in a change of 4.1% among films, against a bar of 3.5% and 19% for predicting no change", "least_change_taken_as_resolved": "7%"}, "dielectric constant κ": {"bar": "missed, with an error in a change of 37% (45% among films), against a bar of 15% and 90% for predicting no change", "least_change_taken_as_resolved": "57%"}, "mean bond length": {"bar": "missed, with an error in a change of 2.7% among films, against a bar of 2% and 22% for predicting no change", "least_change_taken_as_resolved": "4%"}, "mean coordination number": {"bar": "missed, with an error in a change of 13% (15% among films), against a bar of 10% and 69% for predicting no change", "least_change_taken_as_resolved": "17%"}}}, "atoms_in_the_cell": {"Ga": 12, "In": 12, "O": 60, "Sn": 8, "Zn": 8}, "density_g_per_cm3": 6.297, "youngs_modulus_gpa": 117.787, "mean_coordination": 5.25, "mean_bond_length_angstrom": 2.052, "formation_energy_ev_per_atom": -1.832, "bulk_modulus_gpa": 110.468, "shear_modulus_gpa": 44.539, "failures": [], "structure_from_the_learned_potential": {"cubic_cell_side_angstrom": 10.715, "positions_angstrom": {"Ga": [[0.135, 3.878, 1.748], [2.058, 3.656, 4.298], [6.44, 1.281, 3.986], [8.775, 8.753, 1.035], [2.805, 9.915, 6.907], [0.856, 7.155, 0.812], [8.644, 5.368, 6.675], [0.953, 9.826, 2.121], [0.596, 9.526, 9.389], [3.151, 5.498, 0.064], [5.292, 10.389, 8.446], [2.13, 7.052, 5.369]], "In": [[2.771, 1.798, 1.893], [6.211, 0.534, 0.63], [6.97, 2.728, 7.282], [1.338, 5.032, 8.266], [6.297, 8.151, 6.622], [8.799, 10.703, 8.102], [4.154, 2.403, 9.355], [4.365, 5.048, 6.081], [5.721, 7.95, 0.21], [8.18, 4.076, 3.895], [0.124, 2.125, 6.441], [10.27, 7.833, 6.622]], "O": [[9.708, 7.388, 0.124], [9.648, 8.736, 4.82], [1.864, 3.745, 2.333], [8.483, 6.013, 4.639], [3.934, 10.316, 5.21], [9.727, 0.423, 6.312], [10.222, 5.931, 7.711], [2.877, 10.276, 2.13], [4.79, 9.722, 10.251], [3.299, 7.841, 4.121], [0.598, 8.057, 2.537], [6.624, 3.937, 10.404], [2.773, 5.392, 4.435], [1.641, 6.448, 9.841], [4.753, 2.192, 0.97], [7.247, 9.406, 0.34], [0.565, 1.717, 1.237], [2.256, 9.323, 8.652], [3.288, 2.232, 3.874], [0.776, 3.032, 8.191], [3.927, 0.804, 7.696], [4.472, 4.986, 1.456], [8.465, 1.981, 8.459], [7.923, 1.742, 1.004], [9.59, 3.068, 2.833], [0.373, 0.333, 3.407], [10.321, 5.69, 2.006], [0.4, 6.491, 5.141], [7.837, 4.664, 8.215], [7.348, 5.169, 2.154], [6.28, 8.636, 4.578], [4.501, 6.498, 9.793], [1.805, 0.741, 6.177], [8.314, 3.65, 5.905], [8.184, 7.227, 7.052], [8.136, 0.584, 3.743], [10.596, 0.493, 9.294], [3.128, 3.412, 6.169], [1.301, 9.053, 0.322], [5.923, 1.236, 9.332], [5.62, 6.262, 7.202], [2.772, 3.996, 9.765], [7.231, 6.692, 10.094], [6.452, 2.988, 3.342], [5.374, 5.707, 4.26], [0.446, 3.551, 5.091], [2.577, 1.292, 10.353], [9.856, 10.15, 1.323], [5.603, 0.141, 2.763], [5.201, 3.745, 7.977], [8.306, 7.864, 2.608], [6.938, 9.832, 7.744], [1.504, 8.733, 6.104], [5.099, 7.832, 2.205], [2.689, 6.253, 7.051], [4.445, 8.866, 7.496], [10.204, 3.716, 10.653], [5.847, 1.695, 5.702], [9.878, 8.822, 8.464], [2.52, 6.534, 1.474]], "Sn": [[5.994, 3.723, 1.554], [3.877, 6.238, 2.954], [6.125, 5.346, 8.962], [9.486, 1.153, 2.297], [0.731, 2.157, 9.982], [4.404, 9.411, 3.49], [3.73, 1.557, 5.743], [9.972, 7.038, 3.61]], "Zn": [[0.366, 10.26, 5.147], [8.355, 2.94, 10.132], [2.968, 10.051, 10.637], [8.58, 5.879, 0.889], [8.005, 9.443, 4.157], [6.803, 6.837, 3.578], [8.908, 7.054, 8.99], [3.276, 7.539, 8.485]]}}, "structure_relaxed_by_dft": {"cubic_cell_side_angstrom": 10.701, "positions_angstrom": {"Ga": [[0.15, 3.872, 1.732], [2.051, 3.649, 4.291], [6.42, 1.279, 3.987], [8.765, 8.74, 1.032], [2.792, 9.905, 6.901], [0.853, 7.133, 0.83], [8.649, 5.36, 6.649], [0.959, 9.813, 2.127], [0.593, 9.515, 9.393], [3.147, 5.478, 0.08], [5.284, 10.371, 8.427], [2.122, 7.039, 5.366]], "In": [[2.783, 1.794, 1.888], [6.208, 0.534, 0.62], [6.961, 2.716, 7.272], [1.328, 5.03, 8.26], [6.286, 8.14, 6.602], [8.782, 10.686, 8.11], [4.153, 2.395, 9.341], [4.355, 5.039, 6.089], [5.716, 7.933, 0.211], [8.179, 4.059, 3.897], [0.037, 2.147, 6.424], [10.249, 7.843, 6.618]], "O": [[9.702, 7.377, 0.122], [9.637, 8.723, 4.809], [1.889, 3.749, 2.315], [8.471, 5.989, 4.65], [3.913, 10.311, 5.203], [9.689, 0.399, 6.302], [10.206, 5.933, 7.706], [2.884, 10.265, 2.138], [4.791, 9.706, 10.233], [3.303, 7.833, 4.125], [0.599, 8.047, 2.555], [6.619, 3.933, 10.379], [2.767, 5.387, 4.427], [1.642, 6.428, 9.838], [4.754, 2.186, 0.959], [7.24, 9.396, 0.327], [0.566, 1.737, 1.225], [2.25, 9.301, 8.646], [3.292, 2.225, 3.87], [0.763, 3.039, 8.156], [3.913, 0.813, 7.695], [4.483, 4.973, 1.466], [8.481, 1.987, 8.431], [7.907, 1.754, 0.998], [9.562, 3.074, 2.795], [0.372, 0.349, 3.403], [10.327, 5.688, 2.008], [0.39, 6.467, 5.149], [7.811, 4.651, 8.177], [7.35, 5.159, 2.151], [6.268, 8.64, 4.566], [4.495, 6.483, 9.791], [1.777, 0.76, 6.187], [8.357, 3.597, 5.903], [8.171, 7.229, 7.03], [8.129, 0.597, 3.734], [10.59, 0.502, 9.286], [3.1, 3.418, 6.167], [1.306, 9.033, 0.336], [5.935, 1.239, 9.305], [5.604, 6.264, 7.2], [2.748, 3.962, 9.772], [7.226, 6.678, 10.076], [6.435, 2.991, 3.35], [5.375, 5.692, 4.27], [0.414, 3.531, 5.034], [2.583, 1.277, 10.334], [9.845, 10.144, 1.314], [5.596, 0.139, 2.75], [5.18, 3.743, 7.962], [8.297, 7.846, 2.61], [6.933, 9.813, 7.733], [1.49, 8.725, 6.096], [5.1, 7.82, 2.205], [2.685, 6.242, 7.053], [4.438, 8.852, 7.479], [10.2, 3.738, 10.615], [5.825, 1.692, 5.708], [9.859, 8.814, 8.469], [2.526, 6.531, 1.491]], "Sn": [[6.008, 3.708, 1.547], [3.883, 6.227, 2.959], [6.112, 5.34, 8.948], [9.475, 1.158, 2.287], [0.752, 2.17, 9.951], [4.404, 9.398, 3.492], [3.7, 1.561, 5.747], [9.959, 7.021, 3.617]], "Zn": [[0.379, 10.266, 5.147], [8.359, 2.948, 10.103], [2.972, 10.023, 10.636], [8.579, 5.869, 0.886], [8.004, 9.441, 4.154], [6.797, 6.828, 3.567], [8.885, 7.054, 8.971], [3.268, 7.528, 8.489]]}}, "run_times": ["melt and quench on the learned potential PET-MAD-S 1.6 (with VASP's single points, to correct its pressure), 6 runs (100 to 101 atoms): 2,239 to 6,048 s each on 16 vCPUs (AMD EPYC, Intel Xeon).", "r²SCAN+rVV10 relaxation in VASP, 6 runs (100 to 101 atoms): 639 to 5,781 s each on 16 vCPUs (AMD EPYC, Intel Xeon).", "r²SCAN response to a field in VASP, 4 runs (100 to 101 atoms): 1,275 to 3,697 s each on 16 vCPUs (AMD EPYC, Intel Xeon).", "r²SCAN+rVV10 force constants in VASP, 4 runs (100 to 101 atoms): 1,377 to 1,892 s each on 16 vCPUs (AMD EPYC).", "r²SCAN+rVV10 elastic constants in VASP, 6 runs (100 to 101 atoms): 2,705 to 3,688 s each on 16 vCPUs (AMD EPYC).", "HSE06 levels in VASP, 4 runs (100 to 101 atoms): 284 to 360 s each on 16 vCPUs (AMD EPYC).", "r²SCAN optical spectrum in VASP, 4 runs (100 to 101 atoms): 1,256 to 2,042 s each on 16 vCPUs (AMD EPYC, Intel Xeon)."]}